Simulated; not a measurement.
{"formula": "C10H16CdN2O4S4", "space_group": "P-1", "property": "electric field gradients and quadrupole couplings", "method": {"name": "r²SCAN+rVV10", "program": "dft", "known_error": "In our tests on 74 crystals, 83 quadrupole couplings of various elements lay typically 10% from the measured ones, and within 25% four times in five, though small ones can be far off."}, "notes": ["The gradients are for atoms at rest. Vzz is the tensor's principal value of largest size. A coupling is the size of eQVzz/h, for the isotope's tabulated quadrupole moment Q (Stone, IAEA, INDC(NDS)-0833, 2021). A site's number counts its element's sites in the structure's order.", "Our tests had no ²H, and no ¹⁴N in a molecule. Where water or a CH₃, NH₃ or NH₄ group turns, a measured coupling is an average, and can be far smaller.", "The remaining notes are on the crystal's structure and ground state.", "The gap in r²SCAN+rVV10 is typically 20 to 30% too narrow, by our tests."], "caution": "Some of these results are doubtful; see the notes after them.", "values": {"sites": {"N": {"Vzz_1e21_V_per_m2": -2.9, "asymmetry": 0.34, "Vzz_axis": "towards a neighbouring C", "isotope": "14N", "quadrupole_coupling_size_MHz": 1.43, "highest_NQR_line_MHz": 1.19}, "H1": {"Vzz_1e21_V_per_m2": 2.72, "asymmetry": 0.01, "isotope": "2H", "quadrupole_coupling_size_MHz": 0.188, "highest_NQR_line_MHz": 0.142}, "H2": {"Vzz_1e21_V_per_m2": 2.67, "asymmetry": 0.01, "isotope": "2H", "quadrupole_coupling_size_MHz": 0.184, "highest_NQR_line_MHz": 0.139}, "H3": {"Vzz_1e21_V_per_m2": 2.77, "asymmetry": 0.02, "isotope": "2H", "quadrupole_coupling_size_MHz": 0.191, "highest_NQR_line_MHz": 0.145}, "H4": {"Vzz_1e21_V_per_m2": 2.68, "asymmetry": 0.01, "isotope": "2H", "quadrupole_coupling_size_MHz": 0.185, "highest_NQR_line_MHz": 0.14}, "H5": {"Vzz_1e21_V_per_m2": 2.71, "asymmetry": 0.04, "isotope": "2H", "quadrupole_coupling_size_MHz": 0.187, "highest_NQR_line_MHz": 0.142}, "H6": {"Vzz_1e21_V_per_m2": 2.82, "asymmetry": 0.01, "isotope": "2H", "quadrupole_coupling_size_MHz": 0.195, "highest_NQR_line_MHz": 0.147}, "H7": {"Vzz_1e21_V_per_m2": 2.69, "asymmetry": 0.02, "isotope": "2H", "quadrupole_coupling_size_MHz": 0.186, "highest_NQR_line_MHz": 0.14}, "H8": {"Vzz_1e21_V_per_m2": 2.76, "asymmetry": 0.03, "isotope": "2H", "quadrupole_coupling_size_MHz": 0.191, "highest_NQR_line_MHz": 0.144}, "Cd": {"Vzz_1e21_V_per_m2": -10.3, "asymmetry": 0.52}, "C1": {"Vzz_1e21_V_per_m2": 2.35, "asymmetry": 0.35}, "C2": {"Vzz_1e21_V_per_m2": 1.28, "asymmetry": 0.91}, "C3": {"Vzz_1e21_V_per_m2": 1.2, "asymmetry": 0.64}, "C4": {"Vzz_1e21_V_per_m2": 2.42, "asymmetry": 0.35}, "C5": {"Vzz_1e21_V_per_m2": -3.28, "asymmetry": 0.01}, "O1": {"Vzz_1e21_V_per_m2": 12.8, "asymmetry": 0.13, "isotope": "17O", "quadrupole_coupling_size_MHz": 7.94, "highest_NQR_line_MHz": 2.37}, "O2": {"Vzz_1e21_V_per_m2": 12.4, "asymmetry": 0.17, "isotope": "17O", "quadrupole_coupling_size_MHz": 7.68, "highest_NQR_line_MHz": 2.29}, "S1": {"Vzz_1e21_V_per_m2": 21.1, "asymmetry": 0.24, "isotope": "33S", "quadrupole_coupling_size_MHz": 35.4, "highest_NQR_line_MHz": 17.9}, "S2": {"Vzz_1e21_V_per_m2": 3.49, "asymmetry": 0.62, "isotope": "33S", "quadrupole_coupling_size_MHz": 5.86, "highest_NQR_line_MHz": 3.11}}}, "structure": {"cell": {"a": 5.957, "b": 8.532, "c": 9.362, "alpha": 121.98, "beta": 99.22, "gamma": 93.58}, "sites": [["N", "2i", 0.3613, 0.1417, 0.1524], ["H", "2i", 0.018, 0.4406, 0.8013], ["H", "2i", 0.0156, 0.74, 0.4233], ["H", "2i", 0.3079, 0.4932, 0.3434], ["H", "2i", 0.3468, 0.4775, 0.0785], ["H", "2i", 0.4296, 0.1066, 0.7016], ["H", "2i", 0.3781, 0.4193, 0.778], ["H", "2i", 0.4388, 0.7326, 0.4727], ["H", "2i", 0.4215, 0.761, 0.0759], ["Cd", "1a", 0, 0, 0], ["C", "2i", 0.0993, 0.6773, 0.3148], ["C", "2i", 0.3315, 0.6228, 0.3466], ["C", "2i", 0.4435, 0.6007, 0.202], ["C", "2i", 0.4311, 0.7788, 0.2009], ["C", "2i", 0.4382, 0.807, 0.8038], ["O", "2i", -0.0102, 0.8138, 0.1203], ["O", "2i", 0.2145, 0.0366, 0.423], ["S", "2i", 0.1609, 0.729, 0.7355], ["S", "2i", 0.1673, 0.8497, 0.2677]], "relaxed_in": "r²SCAN+rVV10", "starting_structure": "a measured one from the Crystallography Open Database"}, "ground_state": {"method": "r²SCAN+rVV10", "program": "dft", "energy_above_hull_meV_per_atom": 218, "magnetic_order": "none"}, "notes_on_the_results": {"notes": ["By Löwdin's projections, N's p orbital along the axis of Vzz holds 1.47 electrons, and the two across it 1.27 each on average. These counts move charge from anions to cations, so they compare only between sites with like neighbours, and to about 0.03 electron. In our tests such counts followed large changes of a gradient, but not always those of about 10%.", "Where the asymmetry is near 1, Vzz's sign and axis say little.", "The remaining notes are on the crystal's structure and ground state.", "Its volume ends 8% smaller than in the measured structure from which it began. The calculation leaves out thermal and zero-point expansion."]}, "run_times": {"this_property": ["r²SCAN+rVV10 single point with electric field gradients (37 atoms, 112 k-points): 15 s on 16 vCPUs (AMD EPYC).", "r²SCAN+rVV10 single point (37 atoms, 112 k-points): 25 s on 16 vCPUs (AMD EPYC).", "Together these used 11 vCPU-minutes."]}}